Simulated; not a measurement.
{"title": "Selective deposition: Hf(NO₃)₄ [tetrakis(nitrato)hafnium] on a layer of the inhibitor SiMe₃(NMe₂) [(dimethylamino)trimethylsilane] on amorphous HfO₂ with 6.7 OH per nm²", "layer": {"each_molecule_binds_by": "SiMe₃(NMe₂) + H* → SiC₃H₉* + C₂H₇N", "note": "The layer is taken as given here, whether or not it would form and last at a process's temperature."}, "notation": "A star marks what is bound to the surface, and an inhibitor's group is written as its formula in square brackets.", "series": [{"series": "Selective deposition: Hf(NO₃)₄ [tetrakis(nitrato)hafnium] on a layer of SiMe₃(NMe₂) [(dimethylamino)trimethylsilane] on each surface", "what_changes": "the surface"}, {"series": "Selective deposition: each precursor on a layer of SiMe₃(NMe₂) [(dimethylamino)trimethylsilane] on amorphous HfO₂ with 6.7 OH per nm²", "what_changes": "the precursor"}, {"series": "Selective deposition: Hf(NO₃)₄ [tetrakis(nitrato)hafnium] on a layer of each inhibitor on amorphous HfO₂ with 6.7 OH per nm²", "what_changes": "the inhibitor"}], "method": {"slab": "The slab was cut from a glass that the learned potential PET-MAD-S 1.6 quenched from the melt, and that r²SCAN+rVV10 relaxed to zero stress. Its lower part is held, and carries three split water molecules. That potential placed the water, and annealed the slab, and r²SCAN+rVV10 then chose among several forms. Learned potentials proposed the layer's packing. For this record DFT relaxed all but the 49 held atoms of the slab's 141 (Hf₂₈Si₃C₉H₃₈O₆₃), in a periodic cell of 11.05 by 10.82 Å at 92° (1.19 nm²) that is 32.5 Å high. Those atoms and that height are the full layer's.", "dft": "Plane-wave PAW DFT, with a cutoff of 540 eV (around which the plane waves fade out), the Γ point alone, Gaussian smearing of 0.01 eV and a dipole correction. Each gas is one molecule in a box, at the same cutoff. Structures were converged on r²SCAN+rVV10's own forces, to 0.05 eV/Å, or at worst 0.1, unless a doubt says otherwise, by our optimiser, in which a learned potential only chooses the next point. Each energy is then a single point with a search for lower electronic states, magnetic ones included. The values in HSE06-D3(BJ), optB88-vdW, rev-vdW-DF2 and ωB97M-V are such single points on r²SCAN+rVV10's structures, and not those methods' own minima or saddles.", "search": "The structures were proposed by the potential PET-MAD (PET-MAD-S 1.6, learned from r²SCAN without spin), with D3(BJ) added. For binding, the whole precursor was dropped on the layer from up to 32 starts, and the lowest were briefly annealed with the layer. A reaction's own start counts as bound too, unless the potential's way in to it has a hump that would hinder it. A lower start behind such a hump is noted, or listed as a reaction if it binds by over 1.8 eV. Each search's energies count from the lowest, in DFT, of a few forms of the layer alone, among them any lower one that it had itself made. These reactions were searched, unless a note says otherwise: the sort that is fastest on the clean face and up to two others, at the roomiest places that the layer leaves, and the likeliest of a few sorts of attack on the inhibitor. For each, the precursor was lowered into the layer from up to 32 starts, held with its bonds half made, and annealed. The lowest structures were climbed to saddles, or scanned along those bonds. Where the top was low, the precursor was also drawn back out by stages, to look for a higher point on its way in. DFT then converged the best path's top and its products, but didn't follow the path between them. A saddle has a negative curvature in DFT along the reacting bonds, and may have soft unstable motions besides. Where none was reached, the top is a structure that springs held, without the springs' energy, which can lie above or below the true saddle. Where the way in has a top too, the values are for the one whose free energy at 500 K is estimated to be higher, and each rate takes whichever is higher by its own method and temperature. A second learned potential also annealed some of the best structures, and its structure is used where DFT found that clearly lower. A lower pose or path, or another reaction altogether, may exist.", "states": "All of these are r²SCAN+rVV10's, unless a key names another method. An atom's number is its place in the cell, and a bonded neighbour is any atom within about 1.3 times the sum of the covalent radii, which at a saddle can be a mere contact. Energies count from the surface before the step, with any arriving gas far away. A slab's gap and edges are those of the whole thin slab at its k-points, surface states and underside included, so they aren't the material's own. The dipole is the whole cell's, and is positive where its positive end is on top. The room above a site is the mean distance to the inhibitors' nearest heavy atom from points 1.5, 3 and 4.5 Å above it, each counted up to 6 Å. Positions are those of the precursor and the atoms that hold it, with the vacuum along +z.", "rates": "Rates are by transition-state theory, from each named method's energies on r²SCAN+rVV10's structures, with a value for each temperature. The spread is the range of the methods' logarithms. rev-vdW-DF2 and optB88-vdW are close kin, so their agreement shows little. Gases are ideal, with their translation, rigid rotation, symmetry number and spin. Estimated vibrations come from a rule of ours, which turns a gas's rigid motions into soft vibrations and is fitted to calculated ones, so their prefactors are only typical ones. On 919 calculated states, most of them outside that fit, it misses the free energy's thermal part by 12% on average (about 13-fold in a rate at 280 °C), and by far more with bulky ligands, so it's shifted to match a like calculated state where there is one. For a bulky precursor that is bonded or reacting on an insulator's layer, that shift instead comes from fits of ours to how tightly its structure is held, made on about 4,000 calculated states. With each face left out in turn, they miss those states' thermal part by 5% on average (about threefold in a rate at 250 °C). They're less sure in the most crowded states, and at a top that is no saddle. Every site is taken to cover 0.2 nm², to match the calculated one, to ignore its neighbours and to trap each molecule that strikes it while it's empty. Desorption follows from that by detailed balance. “At once” marks a constant over kT/h, about 10¹³ s⁻¹, where this theory fails and no spread is given. A reaction's rate is how fast an unreacted site is converted for good, if that were its only reaction. A product can fall back until its by-product leaves, or until a further step uses it up, which is assumed to take a second. Only the time that a site spends unreacted is counted, so a rate can exceed that step's. The rate includes the wait for a molecule, so it can't exceed the collisions, and methods that all reach that limit may still differ on the barrier. Tunnelling, other conformers and a weakly bound molecule's free gliding are left out, so the spread isn't the whole error. These are single steps on an ideal face, and not rates of growth."}, "known_errors": ["This method's transition states missed our check against measurements: r²SCAN+rVV10 put 18 of 19, mostly of small molecules on silicon and metals, lower against the gas than experiments do, and was off by 0.38 eV on average (76% of their mean size, or 3.7 decades in a rate at 250 °C), and rev-vdW-DF2 by 0.30 eV (59%). A second check judged r²SCAN+rVV10's mean errors by pass marks that we fixed beforehand. Its measurements are mostly of small molecules, and its desorptions mostly of weakly bound ones, near 200 K. The 55 free-energy barriers to desorption from metals were 22% off, mostly too high, which passes, but is no better than guessing one value for all (rev-vdW-DF2 was 30% off, mostly too low, and misses). Without Au and Ag r²SCAN+rVV10's error is 32%, which would miss. The 31 on bare oxides and graphite were 18% off, which passes (rev-vdW-DF2 was 29% off, and misses). The 20 prefactors of desorption were 1.5 decades off, mostly too high, which only just passes, but is no better than guessing one value for all. The 16 free-energy barriers to a first reaction on metals were 26% off, mostly too low, which misses (rev-vdW-DF2 was 26% off, mostly too low, and misses). The 14 free-energy barriers to a layer's decomposition on metals were 51% off, mostly too high, which misses, and is no better than guessing one value for all (rev-vdW-DF2 was 50% off, and misses). The worst was four times too high, in a perfect layer that left its fragments no free site, and 3 more layers gave no value. The 10 chances that a precursor reacts at a collision were 4.2 decades off, too high in 8, which misses, and is no better than guessing one value for all (rev-vdW-DF2 was 4.0 decades off, too high in 8, and misses). About half of those references are our estimates from the dose that saturates a face, whereas the calculation is for its best site. The 12 chances that H₂ or CH₄ reacts at a collision with a metal were 1.6 decades off, too high in 12, which passes (rev-vdW-DF2 was 1.0 decades off, too high in 10, and passes). The 43 full layers' densities were 27% off, which misses. On metals the outcome was right for 42 of 43 molecules that react on heating, and 18 of 27 that leave whole, which misses. Another 5 of its slowest cases hadn't ended. No rate was checked for a precursor of Mo, Ru or Hf, on a native oxide, or for any precursor on a layer.", "The layer is one packing in a small periodic cell, on an ideal slab, and a missing molecule repeats in every cell. A real layer has a range of gaps, and boundaries and dirt, and can spread aside to make room. A co-reactant can also change it, as by hydrolysing a silane's remaining ligands. So these numbers don't say whether a real film grows. No barrier in a layer has been checked against a measurement.", "Forty cases on layers were searched again, from another seed and with twice the effort. In r²SCAN+rVV10, 76 bound states moved by 0.06 eV on average (5% of the binding), and three were lower by 0.2 to 0.9 eV. 126 reactions' tops moved by 0.15 eV (13% of their mean distance from the gas's level): 12 were lower by 0.2 to 1.3 eV, and 14 higher by 0.2 to 1.0. So the fastest rate at 250 °C moved over a hundredfold on 17 of 75 faces. Both searches share their potentials and their rules for sites, and can miss the same path.", "Outside the rates, energies are electronic ones, extrapolated to no smearing, with no zero-point, thermal or entropy terms and no spin–orbit coupling. They hold for this slab and coverage, and the slab's size wasn't varied for this case.", "These are calculated steps on ideal slabs, and no forecast of whether or where a film grows, even where the methods agree. A rule that we built on such steps called 22 of 50 published cases of selective deposition rightly (44%), where always saying “no selectivity” gets 25."], "doubts": ["This is one patch of 1.2 nm² of one glass, whose sites differ from each other and from other patches'."], "on_the_full_layer": {"the_layer_alone": {"room_above_the_roomiest_site_Å": 3.7, "gap_eV": {"r²SCAN+rVV10": 4.37, "HSE06-D3(BJ)": 5.39}, "band_edges_from_the_vacuum_eV": {"r²SCAN+rVV10": {"highest_filled": -5.53, "lowest_empty": -1.16}, "HSE06-D3(BJ)": {"highest_filled": -6.22, "lowest_empty": -0.83}}, "dipole_e_Å": 0.61}, "binding": {"doubts": ["Some of these results are doubtful; see the notes after them."], "value": {"quantity": "adsorption energy of the whole precursor, which is negative where it binds", "eV": {"r²SCAN+rVV10": -0.67, "HSE06-D3(BJ)": -0.69, "optB88-vdW": -0.86, "rev-vdW-DF2": -0.56}, "agreement": "The slab's 4 methods with dispersion agree on the sign, and span 0.30 eV, or 45% of r²SCAN+rVV10's value."}, "held_by": "no bond or hydrogen bond, going by distances", "shortest_distances_Å": {"its O to the face's H": 2.37}, "height_of_its_Hf_above_the_undisturbed_layer's_highest_heavy_atom_Å": 0.9, "bader_charge_of_the_bound_molecule_e": -0.05, "notes_on_the_results": {"doubts": ["The whole precursor also has a lower state between the inhibitors. In r²SCAN+rVV10 it lies at -1.39 eV from the gas, and a held structure on that way in at -0.24. The rates don't wait in it, and so may be too high where it's cool."]}}, "reactions": [{"sort": "exchange of its NO₃ with the face's O–H", "equation": "O–H* + Hf(NO₃)₄ → O–Hf(NO₃)₃* + HNO₃"}, {"sort": "scission of its Hf–NO₃ bond", "equation": "Hf(NO₃)₄ → Hf(NO₃)₃* + NO₃*"}, {"sort": "an attack across the Si–O bond that anchors the inhibitor", "equation": "O–[C₃H₉Si]* + Hf(NO₃)₄ → O–Hf(NO₃)₃* + [C₃H₉Si]NO₃"}], "rates": {"celsius": [150, 250, 350], "gas_pressure_Pa": 10, "log10_collisions_with_a_site_per_second": [4.1, 4.0, 4.0], "the_whole_molecule": {"vibrations": "estimated", "entropy_of_adsorption_J_per_mol_K_at_250_C_and_1_bar": -188, "desorption": {"log10_prefactor_per_second_at_250_C": 17.7, "arrhenius_activation_energy_eV_at_250_C": {"r²SCAN+rVV10": 0.56, "optB88-vdW": 0.74, "HSE06-D3(BJ)": 0.57}, "log10_rate_constant_per_second": {"r²SCAN+rVV10": [11.0, 12.3, 13.1], "rev-vdW-DF2": [12.3, "at once", "at once"], "optB88-vdW": [8.8, 10.5, 11.6], "HSE06-D3(BJ)": [10.8, 12.1, 13.0], "spread": [3.5, null, null]}}, "log10_share_of_sites_taken_if_it_did_not_react": {"r²SCAN+rVV10": [-6.9, -8.2, -9.1], "rev-vdW-DF2": [-8.2, -9.3, -10.0], "optB88-vdW": [-4.7, -6.5, -7.6], "HSE06-D3(BJ)": [-6.7, -8.1, -9.0], "spread": [3.5, 2.8, 2.4]}}, "reactions": [{"equation": "O–H* + Hf(NO₃)₄ → O–Hf(NO₃)₃* + HNO₃"}, {"equation": "Hf(NO₃)₄ → Hf(NO₃)₃* + NO₃*"}, {"equation": "O–[C₃H₉Si]* + Hf(NO₃)₄ → O–Hf(NO₃)₃* + [C₃H₉Si]NO₃, where the inhibitor's group is in square brackets", "vibrations": "estimated", "over_its_transition_state_from_the_bound_molecule": {"log10_prefactor_per_second_at_250_C": 10.8, "log10_rate_constant_per_second": {"r²SCAN+rVV10": [-11.3, -7.1, -4.3], "rev-vdW-DF2": [-12.7, -8.2, -5.2], "optB88-vdW": [-10.7, -6.6, -3.8], "HSE06-D3(BJ)": [-15.4, -10.4, -7.0], "spread": [4.7, 3.8, 3.2]}}, "log10_rate_per_site_per_second_if_it_were_the_only_reaction": {"r²SCAN+rVV10": [-18.2, -15.3, -13.3], "rev-vdW-DF2": [-20.9, -17.5, -15.2], "optB88-vdW": [-15.4, -13.1, -11.5], "HSE06-D3(BJ)": [-22.1, -18.5, -16.0], "spread": [6.7, 5.4, 4.5]}}]}}, "on_the_layer_with_one_molecule_missing": {"the_layer_alone": {"room_above_the_roomiest_site_Å": 4.4, "gap_eV": {"r²SCAN+rVV10": 4.34, "HSE06-D3(BJ)": 5.36}, "band_edges_from_the_vacuum_eV": {"r²SCAN+rVV10": {"highest_filled": -5.67, "lowest_empty": -1.33}, "HSE06-D3(BJ)": {"highest_filled": -6.36, "lowest_empty": -1.0}}, "dipole_e_Å": 0.51}, "binding": {"value": {"quantity": "adsorption energy of the whole precursor, which is negative where it binds", "eV": {"r²SCAN+rVV10": -2.27, "HSE06-D3(BJ)": -2.02, "optB88-vdW": -2.14, "rev-vdW-DF2": -1.65, "ωB97M-V": -2.42}, "agreement": "The slab's 5 methods with dispersion agree on the sign, and span 0.77 eV, or 34% of r²SCAN+rVV10's value."}, "held_by": "bonding of its Hf to the face's O, bonding of its O to the face's Hf, hydrogen bonding of its O to the face's H and hydrogen bonding of its N to the face's H", "shortest_distances_Å": {"its O to the face's Hf": 2.23, "its Hf to the face's O": 2.16}, "height_of_its_Hf_above_the_undisturbed_layer's_highest_heavy_atom_Å": -2.3, "bader_charge_of_the_bound_molecule_e": -0.25}, "reactions": [{"sort": "exchange of its NO₃ with the face's O–H", "equation": "O–H* + Hf(NO₃)₄ → O–Hf(NO₃)₃* + HNO₃"}, {"sort": "scission of its Hf–NO₃ bond", "equation": "Hf(NO₃)₄ → Hf(NO₃)₃* + NO₃*"}, {"sort": "an attack across the Si–O bond that anchors the inhibitor", "equation": "O–[C₃H₉Si]* + Hf(NO₃)₄ → O–Hf(NO₃)₃* + [C₃H₉Si]NO₃"}], "rates": {"celsius": [150, 250, 350], "gas_pressure_Pa": 10, "log10_collisions_with_a_site_per_second": [4.1, 4.0, 4.0], "the_whole_molecule": {"vibrations": "estimated", "entropy_of_adsorption_J_per_mol_K_at_250_C_and_1_bar": -248, "desorption": {"log10_prefactor_per_second_at_250_C": 20.8, "arrhenius_activation_energy_eV_at_250_C": {"r²SCAN+rVV10": 2.14, "rev-vdW-DF2": 1.52, "optB88-vdW": 2.01, "HSE06-D3(BJ)": 1.89, "ωB97M-V": 2.3}, "log10_rate_constant_per_second": {"r²SCAN+rVV10": [-4.8, 0.1, 3.4], "rev-vdW-DF2": [2.7, 6.2, 8.5], "optB88-vdW": [-3.1, 1.5, 4.5], "HSE06-D3(BJ)": [-1.7, 2.6, 5.5], "ωB97M-V": [-6.6, -1.3, 2.2], "spread": [9.3, 7.5, 6.3]}}, "log10_share_of_sites_taken_if_it_did_not_react": {"r²SCAN+rVV10": [0.0, 0.0, -0.1], "rev-vdW-DF2": [0.0, -2.1, -4.5], "optB88-vdW": [0.0, 0.0, -0.6], "HSE06-D3(BJ)": [0.0, 0.0, -1.5], "ωB97M-V": [0.0, 0.0, 0.0], "spread": [0.0, 2.1, 4.5]}}, "reactions": [{"equation": "O–H* + Hf(NO₃)₄ → O–Hf(NO₃)₃* + HNO₃"}, {"equation": "O–[C₃H₉Si]* + Hf(NO₃)₄ → O–Hf(NO₃)₃* + [C₃H₉Si]NO₃, where the inhibitor's group is in square brackets", "vibrations": "estimated", "over_its_transition_state_from_the_bound_molecule": {"log10_prefactor_per_second_at_250_C": 12.9, "log10_rate_constant_per_second": {"r²SCAN+rVV10": [-10.9, -6.4, -3.3], "rev-vdW-DF2": [-8.8, -4.7, -1.8], "optB88-vdW": [-9.2, -5.0, -2.1], "HSE06-D3(BJ)": [-11.8, -7.1, -3.9], "ωB97M-V": [-11.6, -6.9, -3.7], "spread": [3.0, 2.4, 2.1]}}, "log10_rate_per_site_per_second_if_it_were_the_only_reaction": {"r²SCAN+rVV10": [-10.9, -6.4, -3.4], "rev-vdW-DF2": [-8.8, -6.8, -6.3], "optB88-vdW": [-9.2, -5.0, -2.7], "HSE06-D3(BJ)": [-11.8, -7.1, -5.4], "ωB97M-V": [-11.6, -6.9, -3.7], "spread": [3.0, 2.1, 3.6]}}]}}, "run_times": ["annealing of the layer with the learned potential PET-MAD and D3(BJ), 2 runs (129 to 141 atoms): 707 to 1,006 s each on 16 vCPUs (AMD EPYC).", "search for the precursor's poses on the layer with the learned potential PET-MAD and D3(BJ), 2 runs (146 to 158 atoms): 742 to 843 s each on 16 vCPUs (AMD EPYC, Intel Xeon).", "search for the precursor's reaction in the layer with the learned potential PET-MAD and D3(BJ), 6 runs (146 to 158 atoms): 2,291 to 3,540 s each on 16 vCPUs (AMD EPYC, Intel Xeon).", "r²SCAN+rVV10 relaxation of a molecule in the DFT code, with the learned potential PET-MAD choosing the steps (17 atoms): 43 s on 16 vCPUs (AMD EPYC).", "r²SCAN+rVV10 single point of a molecule in the DFT code, with a search for lower electronic states (17 atoms): 58 s on 16 vCPUs (AMD EPYC).", "r²SCAN+rVV10 relaxation, with the learned potential PET-MAD choosing the steps, 23 runs (129 to 158 atoms): 34 to 412 s each on 16 vCPUs (AMD EPYC, Intel Xeon).", "anneals by molecular dynamics, and relaxations with a learned potential, and not DFT, 10 runs (146 to 158 atoms): 75 to 194 s each on one shared H100.", "r²SCAN+rVV10 single point, with a search for lower electronic states, 24 runs (129 to 158 atoms): 107 to 614 s each on 16 vCPUs (AMD EPYC, Intel Xeon).", "r²SCAN+rVV10 held relaxation, with the learned potential PET-MAD choosing the steps, 4 runs (146 to 158 atoms): 63 to 108 s each on 16 vCPUs (AMD EPYC, Intel Xeon).", "r²SCAN+rVV10 search for a saddle in the DFT code, with the learned potential PET-MAD choosing the steps, 5 runs (146 to 158 atoms): 147 to 723 s each on 16 vCPUs (AMD EPYC, Intel Xeon).", "r²SCAN+rVV10 relaxation of a molecule in the DFT code, with the learned potential PET-MAD choosing the steps, 3 runs (5 to 17 atoms): 52 to 138 s each on 8 vCPUs (Intel Xeon).", "r²SCAN+rVV10 single point of a molecule in the DFT code, with a search for lower electronic states, 3 runs (5 to 17 atoms): 59 to 127 s each on 8 vCPUs (Intel Xeon).", "search for a free molecule's chelates with the learned potential PET-MAD and D3(BJ), 4 runs (17 atoms): 42 to 53 s each on 8 vCPUs (Intel Xeon).", "rev-vdW-DF2 single point, with a search for lower electronic states, 5 runs (129 to 141 atoms): 69 to 168 s each on 16 vCPUs (AMD EPYC, Intel Xeon).", "optB88-vdW single point, with a search for lower electronic states, 5 runs (129 to 141 atoms): 43 to 97 s each on 16 vCPUs (AMD EPYC).", "HSE06-D3(BJ) single point, with a search for lower electronic states (141 atoms): 21 s on one H100.", "rev-vdW-DF2 single point of a molecule in the DFT code, with a search for lower electronic states (17 atoms): 25 s on 16 vCPUs (AMD EPYC).", "optB88-vdW single point of a molecule in the DFT code, with a search for lower electronic states (17 atoms): 22 s on 16 vCPUs (AMD EPYC).", "HSE06-D3(BJ) single point of a molecule in the DFT code, with a search for lower electronic states (17 atoms): 12 s on one H100.", "rev-vdW-DF2 single point of a molecule in the DFT code, with a search for lower electronic states, 3 runs (5 to 17 atoms): 23 to 43 s each on 8 vCPUs (AMD EPYC, Intel Xeon).", "optB88-vdW single point of a molecule in the DFT code, with a search for lower electronic states, 3 runs (5 to 17 atoms): 23 to 42 s each on 8 vCPUs (AMD EPYC, Intel Xeon).", "HSE06-D3(BJ) single point of a molecule in the DFT code, with a search for lower electronic states (5 atoms): 75 s on 8 vCPUs (Intel Xeon).", "HSE06-D3(BJ) single point of a molecule in the DFT code, with a search for lower electronic states, 2 runs (17 atoms): 37 to 39 s each on 16 vCPUs (AMD EPYC, Intel Xeon).", "rev-vdW-DF2 single points on 11 structures in the DFT code, with a search for lower electronic states (158 atoms): 809 s on 16 vCPUs (AMD EPYC).", "optB88-vdW single points on 11 structures in the DFT code, with a search for lower electronic states (158 atoms): 2,527 s on 16 vCPUs (Intel Xeon).", "HSE06-D3(BJ) single points on 11 structures in the DFT code, with a search for lower electronic states (158 atoms): 6,459 s on 16 vCPUs (AMD EPYC).", "HSE06-D3(BJ) single point, with a search for lower electronic states, 3 runs (129 atoms): 573 to 1,564 s each on 16 vCPUs (AMD EPYC, Intel Xeon).", "ωB97M-V single point, with a search for lower electronic states, 3 runs (129 atoms): 1,820 to 2,022 s each on 16 vCPUs (AMD EPYC, Intel Xeon).", "HSE06-D3(BJ) single point, with a search for lower electronic states (129 atoms): 19 s on one H200.", "ωB97M-V single point, with a search for lower electronic states (129 atoms): 46 s on one H200.", "ωB97M-V single point of a molecule in the DFT code, with a search for lower electronic states (17 atoms): 20 s on one H100.", "ωB97M-V single point of a molecule in the DFT code, with a search for lower electronic states (5 atoms): 240 s on 8 vCPUs (Intel Xeon).", "ωB97M-V single point of a molecule in the DFT code, with a search for lower electronic states (17 atoms): 84 s on 16 vCPUs (AMD EPYC).", "rev-vdW-DF2 single points on 8 structures in the DFT code, with a search for lower electronic states (146 atoms): 860 s on 16 vCPUs (Intel Xeon).", "optB88-vdW single points on 8 structures in the DFT code, with a search for lower electronic states (146 atoms): 637 s on 16 vCPUs (Intel Xeon).", "HSE06-D3(BJ) single points on 8 structures in the DFT code, with a search for lower electronic states (146 atoms): 8,819 s on 16 vCPUs (Intel Xeon).", "a run of the DFT code that needed more memory (146 atoms): 31,691 s on 16 vCPUs (Intel Xeon).", "ωB97M-V single points on 8 structures in the DFT code, with a search for lower electronic states (146 atoms): 13,870 s on 32 vCPUs (Intel Xeon).", "r²SCAN+rVV10 force constants by finite differences in the DFT code, 4 runs (17 to 146 atoms): 314 to 1,640 s each on 16 vCPUs (AMD EPYC, Intel Xeon)."]}